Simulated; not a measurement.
{"material": "amorphous Ta₀.₆Zr₀.₄O₂.₃ on GaN", "family": "amorphous insulators on GaN and silicon carbide", "design": {"channel": "GaN", "host": "Ta", "guest": "Zr", "share": 0.4, "nitrogen": 0}, "what": "one periodic stack of amorphous Ta₀.₆Zr₀.₄O₂.₃ and GaN(0001), with two interfaces", "formula": "Ga120Ta18Zr12H18N120O78", "method": "Quenched from the melt with the learned potential PET-MAD, and partly relaxed in r²SCAN with the channel's inner planes held. The barriers use this stack's line-up, HSE06 edges for the channel, and dielectric-dependent PBE0 edges for the vibrating glass. The channel is two mirrored halves, whose backs are capped with hydrogen and face each other across a gap.", "check_against_measurements": {"summary": "Barriers for holes were compared with 18 photoemission values from three groups, mostly of simple oxides on GaN. A change of insulator within one group's values was 0.63 eV off, against 1.03 eV for predicting no change, but among the metal oxides alone it was hardly better than predicting no change. Barriers for electrons failed the same check (1.6 eV off, no better than no change), and oxynitrides, the interface's own dipole and the other properties are unchecked.", "properties": {"barrier for holes": {"bar": "missed, with an error in a change of 0.63 eV, where 0.5 was allowed and predicting no change gives 1.03", "least_change_taken_as_resolved": "0.65 eV"}}, "failed": {"barrier for electrons": "an error in a change of 1.63 eV, against a bar of 0.50 and 1.60 for predicting no change"}}, "known_limit": "Against 12 measured cases on GaN and SiC, ten of this method's conduction edges were within about 0.8 eV, as often high as low. MgO's was about 3 eV too low, and that of an oxide of Al and Ti 1.5 eV too high. So a change in the barrier for electrons between insulators was no better than predicting none.", "caveats": ["By our own rule, a cell is partly crystallised if its cations' strongest Bragg peak is over half a perfect crystal's. Glassy ones have 0.15 to 0.4 of it, and some lie between.", "The hybrid's gaps of these glasses can miss those of real films by about 2 eV either way. Silica's is 9.9 eV against a measured 8.9 (Afanas'ev and Stesmans, 2000), and MgO's barriers on GaN are 2.3 eV for holes and 0.1 for electrons, against a measured 1.2 and 2.8 (Supardan and colleagues, 2019)."], "against_photoemission": "This very pair wasn't compared. In the check's Ta₂O₅ on GaN, the insulator's conduction edge over the channel's valence edge is 0.78 eV above one group's measured value, and the barrier for holes is 0.44 eV above one group's measured value. This design may miss by another amount.", "quench_ps": 13.8, "partly_crystallised": false, "strongest_bragg_peak_of_the_cations": 0.334, "barriers_ev": {"electrons": 0.926, "holes": 1.405}, "r2scan_gap_at_one_k_point_ev": 2.377, "largest_force_left_ev_angstrom": 0.12, "structure_from_learned_potential": {"lattice_angstrom": [[9.567, 5.524, 0.0], [-9.567, 5.524, 0.0], [0.0, 0.0, 44.639]], "sites_fractional": [["Ga", 0.9988, 0.5023, 0.6304], ["Ga", 0.1722, 0.8348, 0.6297], ["Ga", 0.0051, 0.0075, 0.6277], ["Ga", 0.1664, 0.3383, 0.6278], ["Ga", 0.3355, 0.6737, 0.6259], ["Ga", 0.3315, 0.1669, 0.6257], ["Ga", 0.5021, 0.5028, 0.6274], ["Ga", 0.6715, 0.8374, 0.6282], ["Ga", 0.5016, 0.0056, 0.6284], ["Ga", 0.663, 0.3305, 0.6317], ["Ga", 0.8354, 0.6704, 0.6298], ["Ga", 0.8387, 0.1712, 0.6299], ["N", 0.1647, 0.6671, 0.6139], ["N", 0.3332, 0.9994, 0.6132], ["N", 0.167, 0.1728, 0.6132], ["N", 0.3349, 0.5046, 0.6135], ["N", 0.5063, 0.8402, 0.6143], ["N", 0.501, 0.3343, 0.6145], ["N", 0.6708, 0.6701, 0.6143], ["N", 0.8371, 0.0045, 0.6141], ["N", 0.6708, 0.17, 0.6153], ["N", 0.8287, 0.4999, 0.6163], ["N", 0.0044, 0.8369, 0.6156], ["N", 0.0005, 0.3393, 0.6142], ["Ga", 0.1655, 0.6663, 0.5704], ["Ga", 0.333, 0.9989, 0.57], ["Ga", 0.1663, 0.1675, 0.5698], ["Ga", 0.3332, 0.5001, 0.5701], ["Ga", 0.5015, 0.8348, 0.5703], ["Ga", 0.5011, 0.3336, 0.5706], ["Ga", 0.6677, 0.6673, 0.5705], ["Ga", 0.8339, 0.0012, 0.5705], ["Ga", 0.6677, 0.1676, 0.5712], ["Ga", 0.8323, 0.4995, 0.5716], ["Ga", 0.0009, 0.8336, 0.5711], ["Ga", 0.9998, 0.3343, 0.5707], ["N", 0.0, 0.5, 0.556], ["N", 0.1667, 0.8333, 0.556], ["N", 0.0, 0.0, 0.556], ["N", 0.1667, 0.3333, 0.556], ["N", 0.3333, 0.6667, 0.556], ["N", 0.3333, 0.1667, 0.556], ["N", 0.5, 0.5, 0.556], ["N", 0.6667, 0.8333, 0.556], ["N", 0.5, 0.0, 0.556], ["N", 0.6667, 0.3333, 0.556], ["N", 0.8333, 0.6667, 0.556], ["N", 0.8333, 0.1667, 0.556], ["Ga", 0.0, 0.5, 0.5122], ["Ga", 0.1667, 0.8333, 0.5122], ["Ga", 0.0, 0.0, 0.5122], ["Ga", 0.1667, 0.3333, 0.5122], ["Ga", 0.3333, 0.6667, 0.5122], ["Ga", 0.3333, 0.1667, 0.5122], ["Ga", 0.5, 0.5, 0.5122], ["Ga", 0.6667, 0.8333, 0.5122], ["Ga", 0.5, 0.0, 0.5122], ["Ga", 0.6667, 0.3333, 0.5122], ["Ga", 0.8333, 0.6667, 0.5122], ["Ga", 0.8333, 0.1667, 0.5122], ["N", 0.1667, 0.6667, 0.4978], ["N", 0.3333, 1.0, 0.4978], ["N", 0.1667, 0.1667, 0.4978], ["N", 0.3333, 0.5, 0.4978], ["N", 0.5, 0.8333, 0.4978], ["N", 0.5, 0.3333, 0.4978], ["N", 0.6667, 0.6667, 0.4978], ["N", 0.8333, 1.0, 0.4978], ["N", 0.6667, 0.1667, 0.4978], ["N", 0.8333, 0.5, 0.4978], ["N", 0.0, 0.8333, 0.4978], ["N", 1.0, 0.3333, 0.4978], ["Ga", 0.1667, 0.6667, 0.454], ["Ga", 0.3333, 1.0, 0.454], ["Ga", 0.1667, 0.1667, 0.454], ["Ga", 0.3333, 0.5, 0.454], ["Ga", 0.5, 0.8333, 0.454], ["Ga", 0.5, 0.3333, 0.454], ["Ga", 0.6667, 0.6667, 0.454], ["Ga", 0.8333, 1.0, 0.454], ["Ga", 0.6667, 0.1667, 0.454], ["Ga", 0.8333, 0.5, 0.454], ["Ga", 0.0, 0.8333, 0.454], ["Ga", 1.0, 0.3333, 0.454], ["N", 0.0, 0.5, 0.4397], ["N", 0.1667, 0.8333, 0.4397], ["N", 0.0, 0.0, 0.4397], ["N", 0.1667, 0.3333, 0.4397], ["N", 0.3333, 0.6667, 0.4397], ["N", 0.3333, 0.1667, 0.4397], ["N", 0.5, 0.5, 0.4397], ["N", 0.6667, 0.8333, 0.4397], ["N", 0.5, 0.0, 0.4397], ["N", 0.6667, 0.3333, 0.4397], ["N", 0.8333, 0.6667, 0.4397], ["N", 0.8333, 0.1667, 0.4397], ["Ga", 0.0, 0.5, 0.3958], ["Ga", 0.1667, 0.8333, 0.3958], ["Ga", 0.0, 0.0, 0.3958], ["Ga", 0.1667, 0.3333, 0.3958], ["Ga", 0.3333, 0.6667, 0.3958], ["Ga", 0.3333, 0.1667, 0.3958], ["Ga", 0.5, 0.5, 0.3958], ["Ga", 0.6667, 0.8333, 0.3958], ["Ga", 0.5, 0.0, 0.3958], ["Ga", 0.6667, 0.3333, 0.3958], ["Ga", 0.8333, 0.6667, 0.3958], ["Ga", 0.8333, 0.1667, 0.3958], ["N", 0.1667, 0.6667, 0.3815], ["N", 0.3333, 1.0, 0.3815], ["N", 0.1667, 0.1667, 0.3815], ["N", 0.3333, 0.5, 0.3815], ["N", 0.5, 0.8333, 0.3815], ["N", 0.5, 0.3333, 0.3815], ["N", 0.6667, 0.6667, 0.3815], ["N", 0.8333, 1.0, 0.3815], ["N", 0.6667, 0.1667, 0.3815], ["N", 0.8333, 0.5, 0.3815], ["N", 0.0, 0.8333, 0.3815], ["N", 1.0, 0.3333, 0.3815], ["H", 0.3333, 1.0, 0.3586], ["H", 0.1667, 0.1667, 0.3586], ["H", 0.3333, 0.5, 0.3586], ["H", 0.5, 0.8333, 0.3586], ["H", 0.6667, 0.6667, 0.3586], ["H", 0.6667, 0.1667, 0.3586], ["H", 0.8333, 0.5, 0.3586], ["H", 0.0, 0.8333, 0.3586], ["H", 1.0, 0.3333, 0.3586], ["Ga", 0.0004, 0.5017, 0.0008], ["Ga", 0.1681, 0.8356, 0.9977], ["Ga", 0.0017, 0.0039, 0.9977], ["Ga", 0.1643, 0.3353, 0.9995], ["Ga", 0.3368, 0.6674, 0.9991], ["Ga", 0.3302, 0.1678, 0.9983], ["Ga", 0.4978, 0.5003, 0.001], ["Ga", 0.6688, 0.8347, 0.0008], ["Ga", 0.499, 0.9956, 0.9984], ["Ga", 0.6646, 0.33, 0.0027], ["Ga", 0.8343, 0.6664, 0.9996], ["Ga", 0.8346, 0.1696, 0.0002], ["N", 0.1697, 0.6701, 0.0134], ["N", 0.3349, 0.0034, 0.013], ["N", 0.1658, 0.1684, 0.0138], ["N", 0.3312, 0.4982, 0.0144], ["N", 0.5022, 0.8339, 0.0149], ["N", 0.4959, 0.3314, 0.0146], ["N", 0.6674, 0.6671, 0.0143], ["N", 0.8359, 0.0025, 0.0141], ["N", 0.6646, 0.1626, 0.014], ["N", 0.8326, 0.5, 0.0151], ["N", 0.0002, 0.8353, 0.0125], ["N", 0.9998, 0.3342, 0.0149], ["Ga", 0.1677, 0.6678, 0.0574], ["Ga", 0.3338, 0.0008, 0.0571], ["Ga", 0.1666, 0.1668, 0.0575], ["Ga", 0.3327, 0.4997, 0.058], ["Ga", 0.5003, 0.8336, 0.058], ["Ga", 0.4984, 0.3324, 0.0582], ["Ga", 0.6671, 0.6669, 0.058], ["Ga", 0.8344, 0.0005, 0.0577], ["Ga", 0.6661, 0.1651, 0.058], ["Ga", 0.8337, 0.5005, 0.0584], ["Ga", 0.0005, 0.8342, 0.0571], ["Ga", 0.0002, 0.3333, 0.0582], ["N", 0.0, 0.5, 0.0725], ["N", 0.1667, 0.8333, 0.0725], ["N", 0.0, 0.0, 0.0725], ["N", 0.1667, 0.3333, 0.0725], ["N", 0.3333, 0.6667, 0.0725], ["N", 0.3333, 0.1667, 0.0725], ["N", 0.5, 0.5, 0.0725], ["N", 0.6667, 0.8333, 0.0725], ["N", 0.5, 0.0, 0.0725], ["N", 0.6667, 0.3333, 0.0725], ["N", 0.8333, 0.6667, 0.0725], ["N", 0.8333, 0.1667, 0.0725], ["Ga", 0.0, 0.5, 0.1164], ["Ga", 0.1667, 0.8333, 0.1164], ["Ga", 0.0, 0.0, 0.1164], ["Ga", 0.1667, 0.3333, 0.1164], ["Ga", 0.3333, 0.6667, 0.1164], ["Ga", 0.3333, 0.1667, 0.1164], ["Ga", 0.5, 0.5, 0.1164], ["Ga", 0.6667, 0.8333, 0.1164], ["Ga", 0.5, 0.0, 0.1164], ["Ga", 0.6667, 0.3333, 0.1164], ["Ga", 0.8333, 0.6667, 0.1164], ["Ga", 0.8333, 0.1667, 0.1164], ["N", 0.1667, 0.6667, 0.1307], ["N", 0.3333, 1.0, 0.1307], ["N", 0.1667, 0.1667, 0.1307], ["N", 0.3333, 0.5, 0.1307], ["N", 0.5, 0.8333, 0.1307], ["N", 0.5, 0.3333, 0.1307], ["N", 0.6667, 0.6667, 0.1307], ["N", 0.8333, 1.0, 0.1307], ["N", 0.6667, 0.1667, 0.1307], ["N", 0.8333, 0.5, 0.1307], ["N", 0.0, 0.8333, 0.1307], ["N", 1.0, 0.3333, 0.1307], ["Ga", 0.1667, 0.6667, 0.1745], ["Ga", 0.3333, 1.0, 0.1745], ["Ga", 0.1667, 0.1667, 0.1745], ["Ga", 0.3333, 0.5, 0.1745], ["Ga", 0.5, 0.8333, 0.1745], ["Ga", 0.5, 0.3333, 0.1745], ["Ga", 0.6667, 0.6667, 0.1745], ["Ga", 0.8333, 1.0, 0.1745], ["Ga", 0.6667, 0.1667, 0.1745], ["Ga", 0.8333, 0.5, 0.1745], ["Ga", 0.0, 0.8333, 0.1745], ["Ga", 1.0, 0.3333, 0.1745], ["N", 0.0, 0.5, 0.1889], ["N", 0.1667, 0.8333, 0.1889], ["N", 0.0, 0.0, 0.1889], ["N", 0.1667, 0.3333, 0.1889], ["N", 0.3333, 0.6667, 0.1889], ["N", 0.3333, 0.1667, 0.1889], ["N", 0.5, 0.5, 0.1889], ["N", 0.6667, 0.8333, 0.1889], ["N", 0.5, 0.0, 0.1889], ["N", 0.6667, 0.3333, 0.1889], ["N", 0.8333, 0.6667, 0.1889], ["N", 0.8333, 0.1667, 0.1889], ["Ga", 0.0, 0.5, 0.2327], ["Ga", 0.1667, 0.8333, 0.2327], ["Ga", 0.0, 0.0, 0.2327], ["Ga", 0.1667, 0.3333, 0.2327], ["Ga", 0.3333, 0.6667, 0.2327], ["Ga", 0.3333, 0.1667, 0.2327], ["Ga", 0.5, 0.5, 0.2327], ["Ga", 0.6667, 0.8333, 0.2327], ["Ga", 0.5, 0.0, 0.2327], ["Ga", 0.6667, 0.3333, 0.2327], ["Ga", 0.8333, 0.6667, 0.2327], ["Ga", 0.8333, 0.1667, 0.2327], ["N", 0.1667, 0.6667, 0.2471], ["N", 0.3333, 1.0, 0.2471], ["N", 0.1667, 0.1667, 0.2471], ["N", 0.3333, 0.5, 0.2471], ["N", 0.5, 0.8333, 0.2471], ["N", 0.5, 0.3333, 0.2471], ["N", 0.6667, 0.6667, 0.2471], ["N", 0.8333, 1.0, 0.2471], ["N", 0.6667, 0.1667, 0.2471], ["N", 0.8333, 0.5, 0.2471], ["N", 0.0, 0.8333, 0.2471], ["N", 1.0, 0.3333, 0.2471], ["H", 0.3333, 1.0, 0.2699], ["H", 0.1667, 0.1667, 0.2699], ["H", 0.3333, 0.5, 0.2699], ["H", 0.5, 0.8333, 0.2699], ["H", 0.6667, 0.6667, 0.2699], ["H", 0.6667, 0.1667, 0.2699], ["H", 0.8333, 0.5, 0.2699], ["H", 0.0, 0.8333, 0.2699], ["H", 1.0, 0.3333, 0.2699], ["O", 0.7697, 0.2087, 0.7937], ["O", 0.3907, 0.5191, 0.8357], ["Ta", 0.1304, 0.1153, 0.8017], ["Ta", 0.1977, 0.0719, 0.7012], ["O", 0.101, 0.5232, 0.8984], ["Ta", 0.4137, 0.8692, 0.8103], ["O", 0.2962, 0.1719, 0.9563], ["O", 0.2334, 0.8292, 0.7947], ["O", 0.7179, 0.8488, 0.669], ["O", 0.1506, 0.1946, 0.7199], ["O", 0.618, 0.478, 0.7342], ["Zr", 0.3633, 0.8484, 0.6992], ["O", 0.1982, 0.8651, 0.8871], ["O", 0.8752, 0.1856, 0.6699], ["O", 0.2948, 0.1298, 0.6655], ["O", 0.382, 0.6658, 0.9603], ["O", 0.0156, 0.0169, 0.6705], ["O", 0.3978, 0.2443, 0.7154], ["O", 0.5148, 0.6342, 0.8995], ["Zr", 0.4129, 0.3605, 0.7526], ["O", 0.1721, 0.2848, 0.823], ["O", 0.8615, 0.9019, 0.9048], ["O", 0.654, 0.6203, 0.8423], ["O", 0.6466, 0.3272, 0.9614], ["O", 0.5214, 0.4975, 0.9596], ["Ta", 0.8607, 0.8655, 0.6932], ["O", 0.6649, 0.9702, 0.9116], ["Ta", 0.257, 0.5707, 0.7488], ["Ta", 0.1845, 0.6868, 0.8767], ["Zr", 0.3353, 0.9358, 0.929], ["O", 0.6199, 0.4483, 0.9005], ["O", 0.9484, 0.1115, 0.7901], ["O", 0.453, 0.2736, 0.8589], ["Ta", 0.6627, 0.481, 0.9424], ["O", 0.9843, 0.523, 0.6711], ["O", 0.9146, 0.077, 0.8484], ["O", 0.5571, 0.0173, 0.72], ["Zr", 0.9708, 0.3646, 0.9284], ["Zr", 0.0698, 0.6994, 0.7727], ["O", 0.8639, 0.7055, 0.6727], ["O", 0.4026, 0.9726, 0.8421], ["O", 0.1529, 0.0738, 0.8949], ["Zr", 0.9965, 0.2412, 0.7043], ["O", 0.0136, 0.646, 0.8539], ["Ta", 0.5172, 0.1667, 0.7027], ["Ta", 0.5597, 0.6671, 0.8133], ["O", 0.0435, 0.8826, 0.7119], ["O", 0.9102, 0.8124, 0.8528], ["Ta", 0.8223, 0.0176, 0.9338], ["O", 0.2927, 0.1898, 0.7798], ["Ta", 0.1738, 0.204, 0.9323], ["O", 0.6258, 0.2918, 0.6726], ["O", 0.3482, 0.6929, 0.6674], ["O", 0.8933, 0.0173, 0.7223], ["Zr", 0.6458, 0.2778, 0.8802], ["Zr", 0.0127, 0.6731, 0.6975], ["Ta", 0.6802, 0.1278, 0.7549], ["O", 0.9926, 0.4848, 0.9606], ["Zr", 0.3169, 0.0685, 0.8658], ["O", 0.2428, 0.4158, 0.7757], ["Ta", 0.9772, 0.9806, 0.8729], ["O", 0.8175, 0.6359, 0.9581], ["O", 0.3196, 0.0004, 0.7156], ["O", 0.5522, 0.5174, 0.7841], ["O", 0.4573, 0.1103, 0.9003], ["O", 0.1731, 0.358, 0.6692], ["O", 0.1168, 0.5507, 0.7816], ["O", 0.7389, 0.1898, 0.8546], ["O", 0.3838, 0.6674, 0.7897], ["O", 0.8387, 0.1734, 0.9581], ["O", 0.7968, 0.3433, 0.9097], ["Ta", 0.8446, 0.6214, 0.839], ["O", 0.5075, 0.0053, 0.7833], ["O", 0.4821, 0.9622, 0.9574], ["O", 0.0176, 0.3879, 0.8297], ["O", 0.735, 0.768, 0.7874], ["O", 0.1492, 0.0332, 0.8366], ["O", 0.9016, 0.62, 0.7402], ["O", 0.3003, 0.3433, 0.9042], ["O", 0.7729, 0.7673, 0.7328], ["O", 0.567, 0.8331, 0.8254], ["O", 0.2582, 0.6572, 0.8408], ["O", 0.1512, 0.3323, 0.9571], ["O", 0.4773, 0.0085, 0.6692], ["Ta", 0.7372, 0.6136, 0.7588], ["Zr", 0.3438, 0.5244, 0.6874], ["O", 0.1831, 0.8576, 0.9571], ["O", 0.8512, 0.2258, 0.7346], ["O", 0.3977, 0.7115, 0.7232], ["O", 0.1323, 0.4522, 0.7199], ["Zr", 0.5101, 0.7676, 0.9284], ["Ta", 0.8537, 0.9462, 0.7634], ["Ta", 0.8683, 0.2048, 0.8272], ["O", 0.6946, 0.8555, 0.9591], ["O", 0.4931, 0.5167, 0.6678], ["O", 0.6953, 0.9605, 0.7634], ["O", 0.7432, 0.4374, 0.8492], ["Ta", 0.2127, 0.4749, 0.8146], ["O", 0.6103, 0.2456, 0.7401], ["O", 0.0235, 0.939, 0.7772], ["O", 0.181, 0.8105, 0.6717], ["Zr", 0.4587, 0.4602, 0.8772], ["O", 0.1714, 0.7102, 0.7323], ["O", 0.0041, 0.0376, 0.9564], ["O", 0.3786, 0.4931, 0.7308], ["O", 0.3506, 0.779, 0.9054], ["O", 0.869, 0.6214, 0.7962], ["O", 0.9875, 0.1812, 0.9117]]}, "structure_after_r2scan": {"lattice_angstrom": [[9.567, 5.524, 0.0], [-9.567, 5.524, 0.0], [0.0, 0.0, 44.639]], "sites_fractional": [["Ga", 0.998, 0.4965, 0.6301], ["Ga", 0.1713, 0.829, 0.6302], ["Ga", 0.0032, 0.0008, 0.6282], ["Ga", 0.1649, 0.3316, 0.6279], ["Ga", 0.334, 0.6671, 0.6263], ["Ga", 0.3301, 0.1607, 0.6262], ["Ga", 0.5019, 0.4976, 0.6274], ["Ga", 0.6708, 0.832, 0.6284], ["Ga", 0.5004, 0.9991, 0.6291], ["Ga", 0.6607, 0.3233, 0.6325], ["Ga", 0.8343, 0.6639, 0.6295], ["Ga", 0.8377, 0.1657, 0.6303], ["N", 0.1644, 0.6622, 0.6139], ["N", 0.3331, 0.9942, 0.6135], ["N", 0.1656, 0.1662, 0.6134], ["N", 0.3339, 0.4988, 0.6136], ["N", 0.5049, 0.8342, 0.6146], ["N", 0.4998, 0.3283, 0.6148], ["N", 0.6701, 0.6652, 0.6143], ["N", 0.8362, 0.9991, 0.6143], ["N", 0.6693, 0.1642, 0.6157], ["N", 0.8269, 0.4933, 0.6164], ["N", 0.0036, 0.8314, 0.6157], ["N", 0.9997, 0.3335, 0.6143], ["Ga", 0.1656, 0.666, 0.5705], ["Ga", 0.333, 0.9982, 0.5702], ["Ga", 0.1661, 0.1668, 0.57], ["Ga", 0.3331, 0.4996, 0.5702], ["Ga", 0.5013, 0.8342, 0.5705], ["Ga", 0.5009, 0.3328, 0.5708], ["Ga", 0.6677, 0.6669, 0.5705], ["Ga", 0.8339, 0.0006, 0.5707], ["Ga", 0.6674, 0.1668, 0.5714], ["Ga", 0.8318, 0.4985, 0.5716], ["Ga", 0.0009, 0.8331, 0.5711], ["Ga", 0.9998, 0.3337, 0.5708], ["N", 0.0, 0.5, 0.556], ["N", 0.1667, 0.8333, 0.556], ["N", 0.0, 0.0, 0.556], ["N", 0.1667, 0.3333, 0.556], ["N", 0.3333, 0.6667, 0.556], ["N", 0.3333, 0.1667, 0.556], ["N", 0.5, 0.5, 0.556], ["N", 0.6667, 0.8333, 0.556], ["N", 0.5, 0.0, 0.556], ["N", 0.6667, 0.3333, 0.556], ["N", 0.8333, 0.6667, 0.556], ["N", 0.8333, 0.1667, 0.556], ["Ga", 0.0, 0.5, 0.5122], ["Ga", 0.1667, 0.8333, 0.5122], ["Ga", 0.0, 0.0, 0.5122], ["Ga", 0.1667, 0.3333, 0.5122], ["Ga", 0.3333, 0.6667, 0.5122], ["Ga", 0.3333, 0.1667, 0.5122], ["Ga", 0.5, 0.5, 0.5122], ["Ga", 0.6667, 0.8333, 0.5122], ["Ga", 0.5, 0.0, 0.5122], ["Ga", 0.6667, 0.3333, 0.5122], ["Ga", 0.8333, 0.6667, 0.5122], ["Ga", 0.8333, 0.1667, 0.5122], ["N", 0.1667, 0.6667, 0.4978], ["N", 0.3333, 1.0, 0.4978], ["N", 0.1667, 0.1667, 0.4978], ["N", 0.3333, 0.5, 0.4978], ["N", 0.5, 0.8333, 0.4978], ["N", 0.5, 0.3333, 0.4978], ["N", 0.6667, 0.6667, 0.4978], ["N", 0.8333, 1.0, 0.4978], ["N", 0.6667, 0.1667, 0.4978], ["N", 0.8333, 0.5, 0.4978], ["N", 0.0, 0.8333, 0.4978], ["N", 1.0, 0.3333, 0.4978], ["Ga", 0.1667, 0.6667, 0.454], ["Ga", 0.3333, 1.0, 0.454], ["Ga", 0.1667, 0.1667, 0.454], ["Ga", 0.3333, 0.5, 0.454], ["Ga", 0.5, 0.8333, 0.454], ["Ga", 0.5, 0.3333, 0.454], ["Ga", 0.6667, 0.6667, 0.454], ["Ga", 0.8333, 1.0, 0.454], ["Ga", 0.6667, 0.1667, 0.454], ["Ga", 0.8333, 0.5, 0.454], ["Ga", 0.0, 0.8333, 0.454], ["Ga", 1.0, 0.3333, 0.454], ["N", 0.0, 0.5, 0.4397], ["N", 0.1667, 0.8333, 0.4397], ["N", 0.0, 0.0, 0.4397], ["N", 0.1667, 0.3333, 0.4397], ["N", 0.3333, 0.6667, 0.4397], ["N", 0.3333, 0.1667, 0.4397], ["N", 0.5, 0.5, 0.4397], ["N", 0.6667, 0.8333, 0.4397], ["N", 0.5, 0.0, 0.4397], ["N", 0.6667, 0.3333, 0.4397], ["N", 0.8333, 0.6667, 0.4397], ["N", 0.8333, 0.1667, 0.4397], ["Ga", 0.0, 0.5, 0.3958], ["Ga", 0.1667, 0.8333, 0.3958], ["Ga", 0.0, 0.0, 0.3958], ["Ga", 0.1667, 0.3333, 0.3958], ["Ga", 0.3333, 0.6667, 0.3958], ["Ga", 0.3333, 0.1667, 0.3958], ["Ga", 0.5, 0.5, 0.3958], ["Ga", 0.6667, 0.8333, 0.3958], ["Ga", 0.5, 0.0, 0.3958], ["Ga", 0.6667, 0.3333, 0.3958], ["Ga", 0.8333, 0.6667, 0.3958], ["Ga", 0.8333, 0.1667, 0.3958], ["N", 0.1667, 0.6667, 0.3815], ["N", 0.3333, 1.0, 0.3815], ["N", 0.1667, 0.1667, 0.3815], ["N", 0.3333, 0.5, 0.3815], ["N", 0.5, 0.8333, 0.3815], ["N", 0.5, 0.3333, 0.3815], ["N", 0.6667, 0.6667, 0.3815], ["N", 0.8333, 1.0, 0.3815], ["N", 0.6667, 0.1667, 0.3815], ["N", 0.8333, 0.5, 0.3815], ["N", 0.0, 0.8333, 0.3815], ["N", 1.0, 0.3333, 0.3815], ["H", 0.3333, 1.0, 0.3586], ["H", 0.1667, 0.1667, 0.3586], ["H", 0.3333, 0.5, 0.3586], ["H", 0.5, 0.8333, 0.3586], ["H", 0.6667, 0.6667, 0.3586], ["H", 0.6667, 0.1667, 0.3586], ["H", 0.8333, 0.5, 0.3586], ["H", 0.0, 0.8333, 0.3586], ["H", 1.0, 0.3333, 0.3586], ["Ga", 0.9996, 0.5013, 0.0003], ["Ga", 0.1699, 0.8367, 0.9979], ["Ga", 0.0006, 0.0032, 0.9984], ["Ga", 0.1634, 0.3344, 0.9985], ["Ga", 0.3372, 0.6747, 0.9985], ["Ga", 0.3297, 0.168, 0.9991], ["Ga", 0.4977, 0.5039, 0.0015], ["Ga", 0.6694, 0.8352, 0.0021], ["Ga", 0.5008, 0.0042, 0.0], ["Ga", 0.6627, 0.3357, 0.0009], ["Ga", 0.8323, 0.6666, 0.9981], ["Ga", 0.8328, 0.1686, 0.0008], ["N", 0.1684, 0.6694, 0.0134], ["N", 0.3329, 0.0045, 0.0141], ["N", 0.1646, 0.1694, 0.0139], ["N", 0.3294, 0.503, 0.013], ["N", 0.503, 0.8374, 0.0148], ["N", 0.494, 0.3345, 0.0146], ["N", 0.6684, 0.6675, 0.0149], ["N", 0.8356, 0.0029, 0.0148], ["N", 0.6678, 0.1717, 0.0142], ["N", 0.8324, 0.5022, 0.014], ["N", 0.9996, 0.8343, 0.0119], ["N", 0.9999, 0.334, 0.0146], ["Ga", 0.1673, 0.6675, 0.0574], ["Ga", 0.333, 0.0007, 0.0577], ["Ga", 0.1664, 0.1671, 0.0576], ["Ga", 0.332, 0.5003, 0.0575], ["Ga", 0.5001, 0.8338, 0.0582], ["Ga", 0.4984, 0.3328, 0.0582], ["Ga", 0.6676, 0.6668, 0.0584], ["Ga", 0.8344, 0.0007, 0.0582], ["Ga", 0.6668, 0.1672, 0.058], ["Ga", 0.8333, 0.5007, 0.0578], ["Ga", 0.0, 0.8334, 0.0569], ["Ga", 0.0004, 0.3333, 0.058], ["N", 0.0, 0.5, 0.0725], ["N", 0.1667, 0.8333, 0.0725], ["N", 0.0, 0.0, 0.0725], ["N", 0.1667, 0.3333, 0.0725], ["N", 0.3333, 0.6667, 0.0725], ["N", 0.3333, 0.1667, 0.0725], ["N", 0.5, 0.5, 0.0725], ["N", 0.6667, 0.8333, 0.0725], ["N", 0.5, 0.0, 0.0725], ["N", 0.6667, 0.3333, 0.0725], ["N", 0.8333, 0.6667, 0.0725], ["N", 0.8333, 0.1667, 0.0725], ["Ga", 0.0, 0.5, 0.1164], ["Ga", 0.1667, 0.8333, 0.1164], ["Ga", 0.0, 0.0, 0.1164], ["Ga", 0.1667, 0.3333, 0.1164], ["Ga", 0.3333, 0.6667, 0.1164], ["Ga", 0.3333, 0.1667, 0.1164], ["Ga", 0.5, 0.5, 0.1164], ["Ga", 0.6667, 0.8333, 0.1164], ["Ga", 0.5, 0.0, 0.1164], ["Ga", 0.6667, 0.3333, 0.1164], ["Ga", 0.8333, 0.6667, 0.1164], ["Ga", 0.8333, 0.1667, 0.1164], ["N", 0.1667, 0.6667, 0.1307], ["N", 0.3333, 1.0, 0.1307], ["N", 0.1667, 0.1667, 0.1307], ["N", 0.3333, 0.5, 0.1307], ["N", 0.5, 0.8333, 0.1307], ["N", 0.5, 0.3333, 0.1307], ["N", 0.6667, 0.6667, 0.1307], ["N", 0.8333, 1.0, 0.1307], ["N", 0.6667, 0.1667, 0.1307], ["N", 0.8333, 0.5, 0.1307], ["N", 0.0, 0.8333, 0.1307], ["N", 1.0, 0.3333, 0.1307], ["Ga", 0.1667, 0.6667, 0.1745], ["Ga", 0.3333, 1.0, 0.1745], ["Ga", 0.1667, 0.1667, 0.1745], ["Ga", 0.3333, 0.5, 0.1745], ["Ga", 0.5, 0.8333, 0.1745], ["Ga", 0.5, 0.3333, 0.1745], ["Ga", 0.6667, 0.6667, 0.1745], ["Ga", 0.8333, 1.0, 0.1745], ["Ga", 0.6667, 0.1667, 0.1745], ["Ga", 0.8333, 0.5, 0.1745], ["Ga", 0.0, 0.8333, 0.1745], ["Ga", 1.0, 0.3333, 0.1745], ["N", 0.0, 0.5, 0.1889], ["N", 0.1667, 0.8333, 0.1889], ["N", 0.0, 0.0, 0.1889], ["N", 0.1667, 0.3333, 0.1889], ["N", 0.3333, 0.6667, 0.1889], ["N", 0.3333, 0.1667, 0.1889], ["N", 0.5, 0.5, 0.1889], ["N", 0.6667, 0.8333, 0.1889], ["N", 0.5, 0.0, 0.1889], ["N", 0.6667, 0.3333, 0.1889], ["N", 0.8333, 0.6667, 0.1889], ["N", 0.8333, 0.1667, 0.1889], ["Ga", 0.0, 0.5, 0.2327], ["Ga", 0.1667, 0.8333, 0.2327], ["Ga", 0.0, 0.0, 0.2327], ["Ga", 0.1667, 0.3333, 0.2327], ["Ga", 0.3333, 0.6667, 0.2327], ["Ga", 0.3333, 0.1667, 0.2327], ["Ga", 0.5, 0.5, 0.2327], ["Ga", 0.6667, 0.8333, 0.2327], ["Ga", 0.5, 0.0, 0.2327], ["Ga", 0.6667, 0.3333, 0.2327], ["Ga", 0.8333, 0.6667, 0.2327], ["Ga", 0.8333, 0.1667, 0.2327], ["N", 0.1667, 0.6667, 0.2471], ["N", 0.3333, 1.0, 0.2471], ["N", 0.1667, 0.1667, 0.2471], ["N", 0.3333, 0.5, 0.2471], ["N", 0.5, 0.8333, 0.2471], ["N", 0.5, 0.3333, 0.2471], ["N", 0.6667, 0.6667, 0.2471], ["N", 0.8333, 1.0, 0.2471], ["N", 0.6667, 0.1667, 0.2471], ["N", 0.8333, 0.5, 0.2471], ["N", 0.0, 0.8333, 0.2471], ["N", 1.0, 0.3333, 0.2471], ["H", 0.3333, 1.0, 0.2699], ["H", 0.1667, 0.1667, 0.2699], ["H", 0.3333, 0.5, 0.2699], ["H", 0.5, 0.8333, 0.2699], ["H", 0.6667, 0.6667, 0.2699], ["H", 0.6667, 0.1667, 0.2699], ["H", 0.8333, 0.5, 0.2699], ["H", 0.0, 0.8333, 0.2699], ["H", 1.0, 0.3333, 0.2699], ["O", 0.7719, 0.1839, 0.7939], ["O", 0.3876, 0.4796, 0.8359], ["Ta", 0.1225, 0.0751, 0.8033], ["Ta", 0.1938, 0.0497, 0.7012], ["O", 0.0974, 0.4991, 0.8977], ["Ta", 0.4063, 0.8277, 0.8105], ["O", 0.2921, 0.1722, 0.9578], ["O", 0.2322, 0.7901, 0.792], ["O", 0.7143, 0.8349, 0.6692], ["O", 0.1472, 0.1714, 0.7204], ["O", 0.6081, 0.4504, 0.7336], ["Zr", 0.3606, 0.8268, 0.7002], ["O", 0.1997, 0.8227, 0.8926], ["O", 0.8716, 0.1724, 0.6702], ["O", 0.2906, 0.1127, 0.6655], ["O", 0.3784, 0.7135, 0.9576], ["O", 0.0099, 0.0005, 0.6711], ["O", 0.3917, 0.2172, 0.7166], ["O", 0.5596, 0.5868, 0.9049], ["Zr", 0.4017, 0.3302, 0.754], ["O", 0.1649, 0.2472, 0.824], ["O", 0.8566, 0.8821, 0.9067], ["O", 0.6484, 0.578, 0.8422], ["O", 0.6256, 0.3528, 0.9611], ["O", 0.5098, 0.534, 0.9597], ["Ta", 0.8543, 0.8449, 0.6933], ["O", 0.6457, 0.9255, 0.914], ["Ta", 0.2549, 0.5403, 0.7493], ["Ta", 0.1983, 0.6603, 0.8761], ["Zr", 0.3559, 0.8823, 0.9328], ["O", 0.6145, 0.3959, 0.9013], ["O", 0.9426, 0.0768, 0.7911], ["O", 0.443, 0.227, 0.8603], ["Ta", 0.6417, 0.4995, 0.9389], ["O", 0.9853, 0.5086, 0.6709], ["O", 0.91, 0.0362, 0.8487], ["O", 0.5484, 0.9901, 0.7214], ["Zr", 0.9791, 0.349, 0.9297], ["Zr", 0.0599, 0.658, 0.7733], ["O", 0.86, 0.6884, 0.6725], ["O", 0.3685, 0.9047, 0.8443], ["O", 0.1469, 0.0421, 0.8966], ["Zr", 0.9909, 0.2161, 0.7048], ["O", 0.0281, 0.6261, 0.8501], ["Ta", 0.5144, 0.1453, 0.7034], ["Ta", 0.5556, 0.6299, 0.8138], ["O", 0.0379, 0.8618, 0.7121], ["O", 0.8988, 0.7647, 0.8583], ["Ta", 0.819, 0.0019, 0.9343], ["O", 0.2832, 0.155, 0.7807], ["Ta", 0.1707, 0.1857, 0.9314], ["O", 0.6198, 0.2737, 0.6733], ["O", 0.3446, 0.6755, 0.6679], ["O", 0.8885, 0.9921, 0.7233], ["Zr", 0.6455, 0.2334, 0.8834], ["Zr", 0.011, 0.6557, 0.6977], ["Ta", 0.6751, 0.1007, 0.7564], ["O", 0.9887, 0.4733, 0.9603], ["Zr", 0.3063, 0.0187, 0.8698], ["O", 0.2432, 0.3833, 0.7759], ["Ta", 0.9711, 0.9423, 0.8739], ["O", 0.8046, 0.6377, 0.9559], ["O", 0.3156, 0.9778, 0.7156], ["O", 0.5465, 0.4813, 0.7844], ["O", 0.4573, 0.0585, 0.9002], ["O", 0.1729, 0.341, 0.6693], ["O", 0.1117, 0.5116, 0.7818], ["O", 0.7349, 0.1496, 0.8544], ["O", 0.3834, 0.6356, 0.7891], ["O", 0.8372, 0.155, 0.959], ["O", 0.7937, 0.2857, 0.9113], ["Ta", 0.849, 0.5842, 0.8399], ["O", 0.508, 0.9783, 0.787], ["O", 0.5002, 0.0077, 0.9599], ["O", 0.0133, 0.3538, 0.8306], ["O", 0.7258, 0.7334, 0.787], ["O", 0.1413, 0.9919, 0.8386], ["O", 0.8956, 0.5912, 0.74], ["O", 0.302, 0.321, 0.903], ["O", 0.7679, 0.7401, 0.7325], ["O", 0.5593, 0.7933, 0.8268], ["O", 0.2556, 0.6146, 0.8389], ["O", 0.147, 0.3216, 0.9556], ["O", 0.4762, 0.9904, 0.6701], ["Ta", 0.7304, 0.582, 0.7581], ["Zr", 0.3424, 0.5063, 0.6875], ["O", 0.1984, 0.843, 0.9577], ["O", 0.8431, 0.1958, 0.735], ["O", 0.3919, 0.6854, 0.7237], ["O", 0.1245, 0.422, 0.7213], ["Zr", 0.5241, 0.7213, 0.9286], ["Ta", 0.8459, 0.9135, 0.7637], ["Ta", 0.8671, 0.1698, 0.8272], ["O", 0.6969, 0.8393, 0.9607], ["O", 0.4942, 0.5053, 0.668], ["O", 0.6909, 0.9331, 0.764], ["O", 0.7528, 0.4055, 0.8531], ["Ta", 0.2067, 0.4372, 0.8151], ["O", 0.6078, 0.2206, 0.7411], ["O", 0.0133, 0.9025, 0.7787], ["O", 0.178, 0.7972, 0.6717], ["Zr", 0.4647, 0.4121, 0.8747], ["O", 0.1628, 0.6814, 0.7321], ["O", 0.9994, 0.0238, 0.9567], ["O", 0.3739, 0.4657, 0.7304], ["O", 0.369, 0.7256, 0.9003], ["O", 0.8592, 0.583, 0.7964], ["O", 0.9838, 0.1608, 0.9119]]}, "definitions": "The barrier for holes is the channel's valence edge less the insulator's, and that for electrons is the insulator's conduction edge less the channel's. By our own rule, the glass's valence edge passes over one filled level for every 20 anions, which in oxides usually puts it 0.2 to 0.7 eV under the highest, and with nitrogen can put it further. Its conduction edge passes over up to as many empty levels that are spread over fewer than ten atoms.", "run_times": ["r²SCAN and HSE06 on the channel's crystal (4 atoms): 11 s on 16 vCPUs (Intel Xeon).", "melt, quench and vibrations of the glass with PET-MAD, 6 runs (99 atoms): 1,758 to 2,033 s each on 4 vCPUs (AMD EPYC).", "r²SCAN relaxation of the glass in the DFT code, 6 runs (99 atoms): 160 to 727 s each on 16 vCPUs (AMD EPYC, Intel Xeon).", "levels of the glass in the DFT code, once with HSE06 and twice with dielectric-dependent PBE0, 6 runs (99 atoms): 276 to 419 s each on 16 vCPUs (AMD EPYC, Intel Xeon).", "melt and quench of the insulator on the channel with PET-MAD, 10 runs (276 atoms): 641 to 2,430 s each on 16 vCPUs (AMD EPYC, Intel Xeon).", "r²SCAN relaxation of the stack in the DFT code, 10 runs (366 atoms): 401 to 591 s each on 16 vCPUs (AMD EPYC, Intel Xeon)."]}